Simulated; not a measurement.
{"formula": "Au2BiSb3", "space_group": "R-3", "property": "orbital make-up of the electronic states", "method": {"name": "r²SCAN+rVV10, with Löwdin's projections of the states", "program": "our DFT code", "known_error": "In our tests on 61 crystals, our DFT code and VASP agreed within 0.05 eV on a centre and 1 point on a share nine times in ten, but another choice of orbitals often changes a share by 10 to 60% of itself, and typically moves a centre by 0.1 eV, or by 0.3 for an early metal's d and 0.7 for a metal's p."}, "notes": ["Our DFT code projects the states on free atoms' orbitals, made orthogonal by Löwdin's method, and our own script averages over energy, so counts and shares are approximate.", "A shell's centre is the mean energy of the middle 80% of its filled states, over all its element's atoms, and its marks are the means around their 10% and 90% points. Its count includes its share of the bonds, so a formally empty shell has one too.", "Energies are from the Fermi level, and states are counted down to −12 eV, or −17 for Bi 6s, Bi 6p, Sb 5s and Sb 5p. A shell may have gaps between its marks, so its centre is a mean and needn't be a level. Weight in a distant band can pull a mark far out, and the centre too.", "Densities of states are of both spins, and are converged to about 5%, except beside narrow peaks and in dips. Those at the Fermi level are averaged over about 0.1 eV, so beside a steep edge they take in its tail.", "The rest of the states lies in shells that aren't named, such as most elements' outer s, or in no orbital, as between the atoms. Most metals' empty p shells aren't projected on, so their neighbours' counts and shares take in part of that weight.", "These states are calculated without spin–orbit coupling, which would split Au 5d, Bi 6p and Sb 5p."], "values": {"filled_shells": {"Au 5d": {"electrons_per_atom": 9.5, "centre_eV": -5.41, "lower_mark_eV": -6.4, "upper_mark_eV": -4.1}, "Bi 6s": {"electrons_per_atom": 1.9, "centre_eV": -11.05, "lower_mark_eV": -12.7, "upper_mark_eV": -5.0}, "Bi 6p": {"electrons_per_atom": 3.2, "centre_eV": -3.1, "lower_mark_eV": -7.2, "upper_mark_eV": -0.6}, "Sb 5s": {"electrons_per_atom": 1.8, "centre_eV": -9.37, "lower_mark_eV": -11.4, "upper_mark_eV": -3.4}, "Sb 5p": {"electrons_per_atom": 3.3, "centre_eV": -3.35, "lower_mark_eV": -7.0, "upper_mark_eV": -0.8}}, "states_at_the_fermi_level_per_eV_per_atom": 0.39, "mean_states_per_eV_per_atom_in_ranges_from_the_fermi_level": {"−1.5 to 0 eV": 0.46, "−0.3 to 0 eV": 0.42, "0 to 0.3 eV": 0.38, "0 to 1.5 eV": 0.43}, "shares_at_the_fermi_level_percent": {"Sb 5p": 54, "Bi 6p": 18, "Au 5d": 12, "Sb 5s": 8, "Bi 6s": 2, "the rest": 7}, "states_at_the_fermi_level_per_eV_per_atom_of_its_element": {"Au 5d": 0.14, "Bi 6s": 0.037, "Bi 6p": 0.42, "Sb 5s": 0.06, "Sb 5p": 0.43}}, "structure": {"cell": {"a": 9.662, "c": 11.452}, "sites": [["Au", "3a", 0, 0, 0], ["Au", "9e", 0.5, 0, 0], ["Bi", "6c", 0, 0, 0.3689], ["Sb", "18f", 0.0034, 0.2527, 0.8759]], "relaxed_in": "r²SCAN+rVV10", "starting_structure": "a calculated one, made by putting other elements into a structure from the Materials Project or the Crystallography Open Database and relaxing it with the learned potential PET-OMat"}, "ground_state": {"method": "r²SCAN+rVV10", "program": "our DFT code", "energy_above_hull_meV_per_atom": 9, "magnetic_order": "none"}, "notes_on_the_results": {"notes": ["Within 1.5 eV of the Fermi level the density of states, per eV and atom and averaged over about 0.1 eV, is highest (0.74) at −1.35 eV. Within 1.5 eV of the Fermi level it is lowest (0.28) at −0.70 eV."]}, "run_times": {"this_property": ["Our DFT code, r²SCAN+rVV10 single point with density of states (12 atoms, 6×6×6 k-mesh, 10×10×10 k-mesh for the density of states): 41 s on 16 vCPUs (AMD EPYC)."]}}